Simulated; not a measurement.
{"film": "amorphous In₂O₃", "defect": "one added H", "series": "Added H atoms in amorphous In₂O₃, from site to site", "method": "Plane-wave PAW DFT in our DFT code, at the one k-point (¼, ¼, ¼) and at the film's own fixed lattice. r²SCAN found the structures, with the middle of a smooth cutoff at 330 eV in the searches and then at 540 eV. HSE06, DD-PBE0 and HISS are single points at those structures, at 510 eV. DD-PBE0 has 1/ε∞ = 0.243 of exact exchange, by the film's calculated ε∞, and HISS is a double range-separated hybrid. An even number of electrons was relaxed without spin, and then tested for a lower magnetic state in r²SCAN, but in the hybrids only at saddles with a narrow gap. \"HSE06, relaxed\" is no single point, but has each structure converged again in HSE06. At each charge DFT relaxed starting structures about the site, and for a full shell that stayed there a learned potential proposed more. The lowest form at the site was taken, which needn't be the lowest in the cell. Where hops were searched, it then settled, step by step, into any lower minimum that it reaches with its electrons kept, either over less than 0.2 eV or, if that minimum is no hop away, by a way no higher than its lowest hop. Values are for the settled form unless they say otherwise. H was searched throughout one sphere, of radius 3.5 Å about an O, so its forms lie at different places. At +1 it's a hydroxyl. At −1 it was searched as H⁻ on metal, and separately as a hydroxyl beside two electrons that metals trap within 4.2 Å of the H, and a level takes the lower of those in each method unless it says otherwise. That second search mostly began by drawing two metals together as the O between them made way. It had no learned potential, hops or settling, so how fast its form arises is unknown, and charge 0 wasn't started from it. A formation energy has the Fermi level at the conduction edge, counts O from ½O₂ and H from ½H₂ at rest, and has Kumagai and Oba's correction for a charge's images. A level (q/q′) is the Fermi level at which those charges tie. Levels are counted from the same method's conduction edge in the perfect cell, with its atoms at rest, so a negative one is in the gap and a positive one in the band. That edge is at Γ, from a 2×2×2 mesh. Electrons that spread over more than a quarter of the atoms are the band's, and give no value. Atoms' shares and charges, lengths and harmonic wavenumbers are r²SCAN's. A free energy adds the ideal gas and three modes for each atom that comes or goes, and no other change in the film's vibrations or edges. To see whether the glass itself had relaxed, each full shell's form was undone, with any missing O put back in the best of up to 25 holes. A form one hop away wasn't, and may include such a gain. It's the end of one of the lowest few hops, and others may end lower. In, Ga and Zn count as bonded to O within 2.65, 2.35 and 2.5 Å, and to H within 2.45, 2.2 and 2.25. A bond to O is broken or made if it passes that by 0.15 Å on both sides. Coordinates are in Å from the O, the vacant site, the H or the middle of two H.", "film's_making": "The film is modelled by 7 cubic, periodic and stoichiometric cells of 180 atoms, with no surface and no hydrogen of their own. A learned potential cooled each from a melt, at 30 K/ps from 1,900 to 700 K, at no pressure. Most compositions were cooled more slowly, but those like this one then tend to crystallise. 5 more of this film's cells were dropped for beginning to crystallise. r²SCAN relaxed the cells to zero pressure, though a cube keeps a shear stress of about 1 GPa, and aged them: it put a vacancy (neutral, and +2) or a proton at each O, or a hydride beside each metal atom, relaxed, undid that and relaxed again, and kept any form that was over 0.04 eV lower with no O–O or metal–metal bond. A wider search can still find lower ones. A sputtered or ALD film isn't made so, and its structure may differ.", "known_errors": "At 34 sites r²SCAN's search was repeated with twice the effort and another seed. Of their 60 forms, 49 kept their energy within 0.05 eV. Seven came out lower, by up to 0.4 eV (about 30% of r²SCAN's gap), and four higher, by up to 0.75. Forms in five compositions were relaxed again in cells eight times as large, in r²SCAN at the lower cutoff and with no new search. Some bare vacancies then gave their electrons to the band, and fell by 0.4 to 1.5 eV (30% of r²SCAN's gap or more), so the small cell can hold forms that a film wouldn't. They were all three neutral ones whose filled level lay within 0.3 eV of the conduction edge, three of 13 from there to 0.7, and seven of nine at +1 within 0.6, but none of 13 deeper forms. With electrons kept at the defect, 39 levels moved by 0.05 eV (root mean square; 4% of that gap), and 81 formation energies by 0.06, but 20 others, in which more than five atoms move over 0.5 Å, by 0.18 (15%). At the same structures, 16 r²SCAN levels differed in VASP by 0.04 eV, and 40 formation energies by 0.07 (root mean squares; 3 and 5% of the gap). From each method's conduction edge, 29 levels lay on average 0.57 eV higher in r²SCAN than in the RPA with G₀W₀'s edge, and 0.40 higher in HSE06 (19 and 14% of G₀W₀'s gap). DD-PBE0's and HISS's differed from the RPA's by 2 and 5% of it (root mean squares), though their gaps are 17% wider. Those tests were made before the hydroxyl was searched at −1. With about twice the starts its energy stayed within 0.05 eV at 17 of 24 sites, fell at six, by up to 0.3 eV (about 25% of r²SCAN's gap), and rose at one, by 0.4. A site then also starts from the whole cell's other minima, which lowered about one in eight, by a median of 0.3 eV and up to 1.2. Others may be missed by as much. In cells eight times as large, 20 forms with two electrons trapped beside one H were relaxed again too. Five of the nine whose filled level lay over r²SCAN's conduction edge or within 0.3 eV of it gave them to the band, but none of 11 deeper ones. With their electrons kept, their levels moved by 0.05 eV (root mean square; 3% of r²SCAN's gap). With the hydroxyl, 13 r²SCAN levels differed in VASP by 0.02 eV (2% of the gap), and 11 lay on average 0.57 eV over the RPA's, HSE06's 0.36 over, DD-PBE0's 0.04 under and HISS's 0.06 over (19, 12, 1 and 2% of G₀W₀'s gap). The correction for images puts its whole charge at the H, which by a model of two point charges lowers its level by about 0.02 eV.", "lab_check": "We found no measured thermodynamic level or formation energy of this defect in an amorphous film, so those and their trends with composition are unchecked. r²SCAN and HSE06 make H a shallow donor in crystalline ZnO, In₂O₃ and β-Ga₂O₃, as H or muonium is observed to be, while DD-PBE0 and HISS put its (+1/−1) level 0.3 eV under β-Ga₂O₃'s conduction edge. In dense amorphous InGaZnO₄ each method makes the lowest H⁺ stabler than the lowest H⁻ up to the conduction edge, in all eight cells, and in HSE06 no neutral atom was stable at any of 58 sites, as measured carriers and muons imply. A hydroxyl beside two trapped electrons, which was searched after that check, is stabler than the cell's lowest H⁺ at the edge in one of them in DD-PBE0 and HISS, and in none in r²SCAN or HSE06. With no bar set, H⁻'s filled level there (at the 50 or so sites where it stood out from the valence band) was on average 27% shallower in HSE06 than a measured state that grows with H but may be OH's, and 3 to 6% deeper in HISS and DD-PBE0. Five of hydrogen's harmonic wavenumbers in crystalline ZnO and In₂O₃ were 5.3% from measured ones in r²SCAN (root mean square, with the stretches' anharmonicity taken out), which just misses our bar of 5%. HSE06's gap of amorphous InGaZnO₄ is 21% under measured ones, and DD-PBE0's and HISS's are 8 to 9% over.", "cell": {"atoms": "In72 O108", "side_Å": 13.46, "film's_density_g/cm³": 6.77}, "site": "cell 3, site 153, an O that was chosen at random, apart from its cell's others", "cell's_gap_eV": {"r²SCAN": 0.95, "HSE06": 1.92, "DD-PBE0": 2.54, "HISS": 2.86, "HSE06, relaxed": 2.01}, "calculated_static_permittivity_in_the_correction": 15.9, "charges": [{"charge": "+1", "starting_structures": "53, of which 11 went to another place or bonding", "hydrogen_is": "a hydroxyl", "hydrogen": [{"nearest_O_Å": 0.97, "next_O_Å": 1.93, "between_those_O_Å": 2.71, "nearest_O's_metals": "In at 2.23 Å (6 O), In at 2.28 Å (6 O), In at 2.38 Å (6 O), In at 2.58 Å (6 O)", "Bader_charge_e": 0.59}], "from_the_chosen_site_Å": 2.04, "film's_change": {"furthest_move": "In by 0.30 Å", "bonds_made": "1 In–O"}, "atoms_within_3.5_Å_xyz": "H 0.00 0.00 0.00; O 0.28 -0.18 -0.91; O -1.60 -0.33 1.03; O 0.79 1.97 0.83; O 1.36 -1.33 1.36; In -1.39 1.80 1.07; In 2.26 0.92 -0.64; In -1.83 -1.65 -0.81; In 1.32 -2.29 -0.54; In -0.58 1.25 -2.38; In -0.26 -0.93 2.69; O -2.04 2.15 -1.01; O -0.56 -3.15 -0.13; O -2.21 -0.23 -2.38; O 1.18 2.49 -1.82; O 2.83 -1.02 -1.55", "H's_wavenumbers_cm⁻¹": [3624, 908, 770], "formation_energy_eV": {"r²SCAN": -1.45, "HSE06": -1.31, "DD-PBE0": -1.04, "HISS": -0.94, "HSE06, relaxed": -1.27}, "of_which_the_images'_correction_in_r²SCAN_eV": 0.09, "to_add_for_a_free_energy_eV": {"for its H, against 0.05 bar of H₂": {"100 °C": 0.45, "250 °C": 0.57}}}, {"charge": "0", "searched_without": "any start from the hydroxyl beside trapped electrons, which with one electron may be a form too, and the lowest", "starting_structures": "2, of which 2 gave electrons to the conduction band", "no_form": "r²SCAN found none here, and the hybrids weren't tried."}, {"charge": "−1", "searched_as": "H⁻ on metal", "starting_structures": "45, of which 3 went to another place or bonding and 20 gave electrons to the conduction band", "hydrogen_is": "H on metal", "hydrogen": [{"nearest_O_Å": 2.333, "its_metals": "In at 1.75 Å (5 O), In at 2.26 Å (5 O)", "Bader_charge_e": -0.43}], "from_the_chosen_site_Å": 2.85, "film's_change": {"furthest_move": "O by 1.51 Å", "move_over_0.5_Å": "7 O and 3 In", "bonds_broken": "8 In–O", "bonds_made": "7 In–O"}, "atoms_within_3.5_Å_xyz": "H 0.00 0.00 0.00; In 0.78 -1.18 1.04; In -1.48 1.69 -0.23; O 0.36 0.64 -2.21; O 0.49 2.36 0.46; In -0.55 -1.18 -2.14; In 1.93 1.40 -0.88; O -2.31 -0.18 -1.13; O -1.22 -2.11 1.12; O 2.67 0.08 0.66; O -2.07 0.82 1.67; O 0.44 -2.56 -1.00; O 0.72 -0.15 2.94; In -2.98 -0.90 0.82; In 1.21 1.86 2.57", "H's_wavenumbers_cm⁻¹": [1719, 780, 687], "highest_filled_Kohn–Sham_level_with_over_8%_on_H,_where_near_or_over_the_valence_edge_eV": {"r²SCAN": -0.7, "HSE06": -1.44, "DD-PBE0": -2.06, "HISS": -2.21, "HSE06, relaxed": -1.51}, "formation_energy_eV": {"r²SCAN": 1.63, "HSE06": 1.62, "DD-PBE0": 1.34, "HISS": 1.32, "HSE06, relaxed": 1.61}, "of_which_the_images'_correction_in_r²SCAN_eV": 0.06}, {"charge": "−1", "searched_as": "a hydroxyl beside two trapped electrons", "starting_structures": "87, of which 71 gave electrons to the conduction band, 8 went to another place or bonding and 1 trapped their charge elsewhere in the film", "hydrogen_is": "a hydroxyl", "hydrogen": [{"nearest_O_Å": 0.997, "next_O_Å": 1.66, "between_those_O_Å": 2.61, "nearest_O's_metals": "In at 2.13 Å (6 O), In at 2.29 Å (6 O), In at 2.36 Å (6 O)", "Bader_charge_e": 0.62}], "trapped_electrons": {"of_the_highest_filled_level": "In with 4 O has 15% (and gains 0.50 e), In with 4 O has 14% (and gains 0.47 e)", "closest_of_those_metals": "In–In at 3.04 Å, against 3.15 in the perfect film"}, "from_the_chosen_site_Å": 1.15, "film's_change": {"furthest_move": "O by 2.80 Å", "move_over_0.5_Å": "10 O and 2 In", "bonds_broken": "13 In–O", "bonds_made": "9 In–O"}, "atoms_within_3.5_Å_xyz": "H 0.00 0.00 0.00; O 0.81 0.31 -0.49; O -0.95 -0.91 1.01; In 2.28 -0.10 1.32; In -2.23 0.76 1.41; In 0.78 -0.53 -2.62; O -1.17 -1.34 -2.19; In 1.47 2.28 -0.93; In -1.83 -2.24 -0.34; O -2.06 1.45 -1.71; O 1.85 1.88 1.62; O 1.87 -2.12 1.32; In -0.02 -2.19 2.52; O 1.89 -2.21 -1.90", "H's_wavenumbers_cm⁻¹": [3082, 1075, 887], "trapped_electrons'_Kohn–Sham_level_eV": {"r²SCAN": 0.13, "HSE06": -0.26, "DD-PBE0": -0.84, "HISS": -0.64, "HSE06, relaxed": -0.37}, "formation_energy_eV": {"r²SCAN": 1.21, "HSE06": 1.26, "DD-PBE0": 0.98, "HISS": 1.27, "HSE06, relaxed": 1.14}, "of_which_the_images'_correction_in_r²SCAN_eV": 0.07, "relaxed_at_+1,_in_r²SCAN_at_the_lower_cutoff": {"over_the_form_given_at_+1_eV": 0.95, "film's_furthest_atom_from_its_first_place_Å": 2.72}}], "level_(+1/−1)_from_the_conduction_edge_eV": {"r²SCAN": 1.33, "HSE06": 1.28, "DD-PBE0": 1.01, "HISS": 1.11, "HSE06, relaxed": 1.21}, "that_level_with_each_form_at_−1_eV": {"searched as H⁻ on metal": {"r²SCAN": 1.54, "HSE06": 1.46, "DD-PBE0": 1.19, "HISS": 1.13, "HSE06, relaxed": 1.44}, "searched as a hydroxyl beside two trapped electrons": {"r²SCAN": 1.33, "HSE06": 1.28, "DD-PBE0": 1.01, "HISS": 1.11, "HSE06, relaxed": 1.21}}, "stable_charge_at_the_conduction_edge,_before_any_hop": {"r²SCAN": "+1", "HSE06": "+1", "DD-PBE0": "+1", "HISS": "+1", "HSE06, relaxed": "+1"}, "those_methods_agree_on_it": true, "notes": ["In the second form at −1, in r²SCAN and HSE06, the highest filled level lies over the conduction edge or within 0.3 eV of it, so in a larger cell the band may take its electrons.", "In the second form at −1, the film doesn't go back once the defect is undone, but in r²SCAN stays 1.61 eV over where it began."], "note_on_the_runs": "A run of rough relaxations has up to four, with the time of all and the steps of the longest.", "run_times": ["rough r²SCAN relaxations of a search, in our DFT code, 31 runs (180 to 181 atoms): 66 to 718 s each on 8 vCPUs (AMD EPYC, Intel Xeon).", "relaxations with a learned potential, and not DFT, 2 runs (181 atoms): 7 to 8 s each on one shared H100.", "r²SCAN relaxation and single point, in our DFT code, 5 runs (180 to 181 atoms): 234 to 672 s each on 8 vCPUs (AMD EPYC, Intel Xeon).", "single points in HSE06, DD-PBE0, HISS, with the search for lower states, in our DFT code, 3 runs (180 to 181 atoms): 40 to 51 s each on one H200.", "HSE06 relaxation and single point, in our DFT code, 3 runs (180 to 181 atoms): 25 to 31 s each on one H200.", "r²SCAN force constants by finite differences, in our DFT code, 3 runs (181 atoms): 366 to 924 s each on 8 vCPUs (AMD EPYC, Intel Xeon).", "the molecule H₂ in each method, in our DFT code (2 atoms): 69 s on one H200.", "rough r²SCAN relaxations of a search, in our DFT code, 25 runs (180 to 181 atoms): 134 to 2,295 s each on 4 vCPUs (AMD EPYC, Intel Xeon).", "single points in HSE06, DD-PBE0, HISS, with the search for lower states, in our DFT code (181 atoms): 52 s on one H100.", "HSE06 relaxation and single point, in our DFT code (181 atoms): 35 s on one H100.", "r²SCAN relaxation and single point, in our DFT code (180 atoms): 14 s on one H200.", "single points in r²SCAN, HSE06, DD-PBE0, HISS, with the search for lower states, in our DFT code (180 atoms): 130 s on one H200.", "single points in HSE06, with the search for lower states, in our DFT code (180 atoms): 45 s on one H200."]}